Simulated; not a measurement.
{"formula": "Cr2Rh3Zn", "space_group": "Pmmm", "property": "relaxed structure and formation energy", "method": {"name": "r²SCAN", "program": "dft", "known_error": "On magnetic metals in our tests, it missed measured formation enthalpies by 0.08 eV per atom and volumes by 2% on average. Its competing phases and elements may have used any of our builds. Put on one zero, their energies agreed within 0.13 meV per atom in nine of ten, but about one magnetic run in fifty ended in another state."}, "notes": ["A learned potential took the relaxation's first steps, and DFT finished it. No distortion of lower symmetry was looked for, except any that an order of spins or orbitals brings, so the crystal may be unstable against one.", "The hull is built from a list of measured and predicted phases of these elements, in the same method. Most of those were relaxed by a learned potential and then loosely by DFT, which in a few left the potential's cell as it was.", "In our tests the cohesive energies of 22 transition metals missed by 0.4 eV per atom on average, and a compound carries its elements' errors in proportion.", "The states at the Fermi level are averaged over about 0.1 eV.", "A label such as Rh1 counts that element's sites, in the structure's order.", "The formation energy is relative to antiferromagnetic bcc Cr, fcc Rh and hcp Zn.", "Our list of phases has no other structure of this formula, so none was compared.", "r²SCAN puts the magnetic metals Cr, Fe and Co too low in energy beside many of their compounds, so one that has been made can seem unstable, most of all where that element is among its competing phases. In our tests, the formation energies of CoSb, Co₂P, Zr₂Co, HfCo₂, FeGe, FeSi and Cr₃Si lay about 0.1 to 0.2 eV per atom above measured ones, but those of Pt's alloys with Cr or Fe (CrPt₃, FePt, FePt₃ and Fe₃Pt) lay about as far below.", "r²SCAN can give a metal moments that are too large, or that the real one lacks, and can choose the wrong order.", "r²SCAN's large moments on Cr made several metals' volumes over 5% too large in our tests."], "values": {"formation_energy_eV_per_atom": -0.229, "energy_above_hull_meV_per_atom": 37, "cohesive_energy_eV_per_atom": 4.36, "band_gap_eV": 0.0, "states_at_fermi_level_per_eV_per_atom": 0.83, "unenhanced_sommerfeld_coefficient_mJ_per_K2_per_mol_of_atoms": 1.95, "density_g_per_cm3": 9.79, "volume_Å3_per_atom": 13.52, "magnetic_order": "antiferromagnetic", "kind_of_order_is_decided_in_this_method": true, "net_moment_μB_per_formula_unit": 0.0, "dimensions_of_bonding": 3, "is_polar": false, "nearest_neighbours_Å": {"Cr–Rh": 2.62, "Rh–Zn": 2.64}, "neighbours": {"Cr": "8 Rh (4 at 2.62 and 4 at 2.63 Å), 1 Zn at 2.78 Å and 3 Cr (2 at 2.79 and 1 at 2.80 Å) [cuboctahedron]", "Rh1": "8 Cr at 2.63 Å and 4 Rh (2 at 2.77 and 2 at 2.79 Å) [cuboctahedron]", "Rh2": "4 Cr at 2.62 Å, 4 Zn at 2.64 Å and 4 Rh (1 at 2.77, 2 at 2.79 and 1 at 2.81 Å) [cuboctahedron]", "Zn": "8 Rh at 2.64 Å, 2 Cr at 2.78 Å and 2 Zn at 2.79 Å [cuboctahedron]"}, "lowest_mixture_of_other_formulas": [{"formula": "CrRh2Zn", "space_group": "Fm-3m", "share_of_atoms": 0.667, "formation_energy_eV_per_atom": -0.324, "structure_is_by_analogy": true}, {"formula": "CrRh", "space_group": "P4/mmm", "share_of_atoms": 0.333, "formation_energy_eV_per_atom": -0.15, "structure_is_by_analogy": true}], "energy_above_that_mixture_meV_per_atom": 37}, "structure": {"cell": {"a": 2.786, "b": 3.487, "c": 8.348}, "sites": [["Cr", "2q", 0, 0, 0.1675], ["Rh", "1f", 0.5, 0.5, 0], ["Rh", "2t", 0.5, 0.5, 0.3317], ["Zn", "1c", 0, 0, 0.5]], "relaxed_in": "r²SCAN", "before_relaxation": {"source": "a calculated one from the Alexandria database", "space_group": "P4/mmm", "cell": {"a": 3.022, "c": 9.065}, "sites": [["Cr", "2g", 0, 0, 0.1702], ["Rh", "1c", 0.5, 0.5, 0], ["Rh", "2h", 0.5, 0.5, 0.3284], ["Zn", "1b", 0, 0, 0.5]]}}, "notes_on_the_results": {"notes": ["The crystal's relaxation began in space group P4/mmm with 6 atoms in the primitive cell, and didn't keep that symmetry."]}, "run_times": {"relaxation_and_ground_state": ["The learned potential PET-OMat, first guess at the structure, which DFT may not use (6 atoms): 7 s on 4 vCPUs (AMD EPYC).", "r²SCAN single point, 30 runs: from 6 s (6 atoms, 600 k-points, spin-polarised, light settings) to 38 s (12 atoms, 294 k-points, spin-polarised, light settings) on 4 vCPUs, summing to 7.2 min.", "r²SCAN single point, 11 runs (12 atoms, spin-polarised): from 9 s (300 k-points, light settings) to 32 s (400 k-points, light settings) on 16 vCPUs, summing to 2.6 min.", "r²SCAN relaxation (6 atoms, 432 k-points, spin-polarised, 5 steps): 19 s on 4 vCPUs (AMD EPYC).", "r²SCAN relaxation, 9 runs (spin-polarised): from 13 s (6 atoms, 1,024 k-points, 4 steps) to 39 s (12 atoms, 264 k-points, 11 steps) on 16 vCPUs (AMD EPYC), summing to 3.1 min.", "r²SCAN single point with band energies (12 atoms, 560 k-points, bands at 255 k-points, spin-polarised): 30 s on 16 vCPUs (AMD EPYC).", "Together these used 2.2 vCPU-hours."]}}